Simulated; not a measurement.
{"about": "The threshold displacement energy is the least kinetic energy that one atom of a crystal has to be given for a defect to be left behind. It decides which ions and electrons damage the crystal in plasma etching, ion implantation and electron microscopy, and it depends strongly on the direction of the kick.", "case": "N, bonded to 3 Si, in Si2N2O (sinoite structure), kicked in one direction (about 3° off [−1 0 0], 76° from pointing at a bonded neighbour)", "series": ["Displacing N, bonded to 3 Si, in Si2N2O (sinoite structure), as the kick's direction (indexed in axes of about 8.9, 5.5 and 4.8 Å) changes", "Displacing an atom X, bonded to 3 A, in crystals A2X2Z of the sinoite structure, with the kick's direction fixed (about 3° off [−1 0 0], 76° from pointing at a bonded neighbour), as the crystal changes"], "method": "Born–Oppenheimer molecular dynamics in r²SCAN, in VASP (plane waves to 400 eV, the PAW files Si_GW, N_GW_new, O_GW_new, the Γ point alone, no spin, and Gaussian smearing of 0.1 eV), in a cell of 200 atoms at the lattice constants of r²SCAN. One atom of the relaxed crystal is given the kick, and our own velocity Verlet integrator moves the atoms on VASP's forces. Friction on the half of the atoms that lie farthest from the kick stands in for the rest of the crystal. A trajectory ends once every atom is back on a site of its own element, though not necessarily its first one, or once the damage has stopped changing. What is left is then relaxed, and counts as damage if an atom is still out of place and the cell lies over 0.5 eV above the perfect one. The kick is raised in strides of 20%, or more while no atom gets far, and the first stride that leaves damage is halved. Where an atom first went over 1.8 bonds and came back, at under two thirds of the threshold, the kicks 9.5% on either side are tried too.", "limits": "The nuclei are classical and start at rest, with no thermal or zero-point motion, which would blur the threshold. The electrons stay in their lowest state without spin, so excited states and doping play no part. The cell as a whole is neutral, though a vacancy and an interstitial in it can take opposite charges. Damage counts as lasting if it's still there at the end, however small the barrier to its healing, so much of it may not survive at room temperature. A stronger kick doesn't always leave more damage, and a narrow window of damage can be missed between the kicks that were tried, or below them.", "tests_of_the_method": "The cell's size, the friction and the rules for ending a trajectory were tested without DFT, on 180 thresholds in eight classical models of Si, diamond, SiC, GaN, CdTe, quartz and MgO, against longer runs in cells of about 4,000 atoms with no friction, and with the damage relaxed in both. Of the thresholds for any damage, 60% were the same and 86% within 20%, but 8% differed by over a factor of 1.5, and those for a vacancy and an interstitial did about as well. In the same models a search in steps of 9.5% found a lower window of damage in a tenth of the cases, a median 30% lower. The PAW files' errors at short range are from two free atoms' energy in r²SCAN, in VASP at 400 eV, less that with all electrons, in PySCF. Of 24 relaxed vacancy–interstitial pairs that were drawn at random (in Al2O3, AlN, GaAs, Ge, MgO, Si3N4, SiC, SiGe, SiO2), and run for 0.5 ps at about 250 K, 24 lasted. ", "lab_check": "In oxides this method missed its check against measurements. It sets r²SCAN's least threshold for a vacancy and an interstitial, over 10 to 16 directions, against one study's least threshold for each atom, as measured by irradiation with electrons: Al in Al2O3, 16.4 against 18 eV (−9%, Radiation Effects 74, 181 (1983)); O in Al2O3, 21.6 against 76 eV (−72%, Radiation Effects 74, 181 (1983)); O in MgO, 19.7 against 49 eV (−60%, J. Chem. Phys. 90, 807 (1989)). Other measurements for O in Al2O3 run from 40 to 90 eV. The median error is 60%, against a pass mark of 25%. Of the 3 pairs whose measured values differ by a factor of 1.5 or more, 3 are in the right order, against a mark of 80%, and the error in their log ratios is 81% of those ratios' size, against a mark of 50%. That is 3 of the 6 atoms that were planned, and the rest were left out for their cost and their little use in chips. Our damage may be among any element and has to last only a picosecond or less, whereas a measurement is put down to one element, and sees only defects that last far longer. The cause of the miss isn't known. These lowest pairs were each run for 0.5 ps at about 280 K and at 890 K. That of O in Al2O3 healed in one of its two runs, but the next lowest, at 23.7 eV, lasted, as did the other two.", "crystal_in_r²SCAN": {"name": "Si2N2O (sinoite structure)", "axes_in_which_directions_are_indexed_Å": {"a": [8.882, 0.0, 0.0], "b": [0.0, 5.493, 0.0], "c": [0.0, 0.0, 4.853]}, "volume_per_atom_Å³": 11.84, "masses_Da": {"Si": 28.08, "N": 14.01, "O": 16.0}, "shortest_distance_between_the_supercell's_images_Å": 14.3, "the_struck_atom's_bonds_Å": {"Si": [1.72, 1.72, 1.73]}, "the_struck_atom's_Bader_charge": -2.3, "mean_Bader_charges": {"Si": 3.12, "N": -2.3, "O": -1.63}}, "direction": {"name": "about 3° off [−1 0 0], 76° from pointing at a bonded neighbour", "unit_vector": [-0.999, 0.052, -0.008], "atoms_near_its_line": [{"element": "Si", "ahead_Å": 0.37, "aside_Å": 1.68}, {"element": "Si", "ahead_Å": 0.43, "aside_Å": 1.67}, {"element": "Si", "ahead_Å": 3.5, "aside_Å": 1.68}, {"element": "Si", "ahead_Å": 3.57, "aside_Å": 1.54}, {"element": "N", "ahead_Å": 3.86, "aside_Å": 0.2}, {"element": "Si", "ahead_Å": 4.73, "aside_Å": 1.68}]}, "threshold_displacement_energy_in_r²SCAN": {"for_any_lasting_damage": {"eV": 18.0, "between_eV": [17.2, 18.8]}, "for_a_vacancy_and_an_interstitial": {"eV": 18.0, "between_eV": [17.2, 18.8]}, "about": "Each is the middle of the two kicks that it lies between. The second needs an empty site: one that is left over when as many sites as possible are each given an atom of their own, within 0.8 of their shortest bond, or 0.65 for an atom of another element that has a nearer site. In this open network, an atom with up to four neighbours also fills its first site while it keeps half of them, and has no bond to its own element. And a left-over site with up to four neighbours counts as empty only if the changes in all the atoms' coordination numbers, taken without sign and with 2 more for each bond between anions, add up to more than its own number of neighbours. Otherwise the network is taken to have only switched bonds. The second is usually sought up to three times the first, or 153 eV. The first also counts switched bonds and swapped atoms, if they cost over 0.5 eV. Either counts damage among any of the crystal's elements, and not only the struck one."}, "kicks_tried_in_r²SCAN": [{"kick_eV": 11.9, "outcome": "no damage: the crystal healed", "farthest_move_of_the_struck_atom_Å": 1.63, "most_kinetic_energy_of_another_atom_eV": 1.0, "fs": 71, "steps": 44, "drift_in_energy_as_percent_of_the_kick": 1.5}, {"kick_eV": 14.3, "outcome": "no damage: the crystal healed", "farthest_move_of_the_struck_atom_Å": 1.91, "most_kinetic_energy_of_another_atom_eV": 1.6, "fs": 78, "steps": 50, "drift_in_energy_as_percent_of_the_kick": 1.7}, {"kick_eV": 17.2, "outcome": "no damage: the crystal healed", "farthest_move_of_the_struck_atom_Å": 2.72, "most_kinetic_energy_of_another_atom_eV": 1.4, "fs": 178, "steps": 102, "drift_in_energy_as_percent_of_the_kick": 0.9}, {"kick_eV": 18.8, "outcome": "damage (empty sites: 1 N; atoms between sites or sharing one: 1 O; atoms on another element's site: 1 N; atoms that are shifted, but keep their neighbours: 1 Si)", "farthest_move_of_the_struck_atom_Å": 3.02, "most_kinetic_energy_of_another_atom_eV": 1.5, "stored_energy_eV": 8.21, "fs": 322, "steps": 128, "drift_in_energy_as_percent_of_the_kick": 0.1}, {"kick_eV": 20.6, "outcome": "damage (empty sites: 1 N; atoms between sites or sharing one: 1 O; atoms on another element's site: 1 N; atoms that are shifted, but keep their neighbours: 1 Si)", "farthest_move_of_the_struck_atom_Å": 3.15, "most_kinetic_energy_of_another_atom_eV": 1.9, "stored_energy_eV": 8.21, "fs": 344, "steps": 140, "drift_in_energy_as_percent_of_the_kick": 0.7}], "course_of_the_weakest_damaging_kick_in_r²SCAN": {"kick_eV": 18.8, "columns": ["fs", "the struck atom's distance from its site, Å", "its kinetic energy, eV", "the cell's potential energy, eV"], "rows": [[2.8, 0.44, 17.37, 1.43], [3.5, 0.55, 16.74, 2.06], [5.65, 0.87, 14.46, 4.26], [7.92, 1.17, 11.61, 6.94], [12.22, 1.64, 6.41, 11.33], [17.85, 2.08, 3.49, 12.57], [27.24, 2.64, 2.21, 12.9], [39.48, 2.95, 0.34, 16.19], [59.79, 2.83, 0.81, 14.61], [86.94, 2.36, 1.39, 13.64], [131.38, 2.75, 0.46, 13.53], [194.34, 2.62, 0.27, 12.95], [294.37, 2.66, 0.17, 11.44]], "highest_potential_energy": {"eV": 17.05, "as_percent_of_the_kick": 91, "fs": 45.8, "the_struck_atom's_distance_from_its_site_Å": 2.97}, "most_kinetic_energy_of_another_atom": {"element": "O", "eV": 1.51, "fs": 23.9}, "closest_approaches_Å": {"N–N": 1.38, "N–O": 1.41, "N–Si": 1.45, "O–O": 2.26, "O–Si": 1.43, "Si–Si": 2.47}, "error_of_the_PAW_files_for_two_free_atoms_that_close_as_percent_of_the_kick": {"N–N": 0.2, "N–O": 0.2, "N–Si": 0.2, "O–Si": 0.4}}, "what_it_leaves_in_r²SCAN": {"kick_eV": 18.8, "the_struck_atom_ends": "on a site of O, 2.6 Å from its start", "empty_sites": [{"element": "N", "from_the_struck_atom's_site_Å": 0.0}], "atoms_out_of_place": 3, "those_atoms": [{"atom": "the struck N (number 4)", "moved_Å": 2.65, "nearest_site": "O", "from_that_site_Å": 0.31, "from_the_nearest_empty_site_or_its_periodic_image_Å": 2.65, "neighbours_Å": [["O", 1.65], ["Si", 1.68], ["Si", 1.71]]}, {"atom": "another O (number 59)", "moved_Å": 1.41, "nearest_site": "O", "from_that_site_Å": 1.41, "from_the_nearest_empty_site_or_its_periodic_image_Å": 3.83, "neighbours_Å": [["Si", 1.65], ["N", 1.65]]}, {"atom": "another Si (number 3)", "moved_Å": 0.75, "nearest_site": "Si", "from_that_site_Å": 0.75, "from_the_nearest_empty_site_or_its_periodic_image_Å": 2.47, "neighbours_Å": [["O", 1.65], ["N", 1.68], ["N", 1.7], ["N", 1.71], ["Si", 2.72], ["Si", 2.74]], "note": "It keeps the neighbours that it started with."}], "atoms_that_took_a_like_atom's_site": 0, "stored_energy_eV": 8.21, "stored_as_percent_of_the_kick": 44}, "energies_by_method": {"about": "Single points in VASP, without spin, on the r²SCAN structures from the kick of 18.8 eV, each less the perfect cell's energy in the same method. They show how far the methods agree on the energies behind the threshold, and aren't thresholds themselves.", "potential_energy_of_its_highest_frame": {"r²SCAN": {"eV": 17.05}, "PBEsol": {"eV": 15.32, "percent_over_r²SCAN": -10.1}, "RPBE": {"eV": 15.06, "percent_over_r²SCAN": -11.7}, "HSE06": {"eV": 17.6, "percent_over_r²SCAN": 3.3}, "with_other_settings": {"r²SCAN on four k-points": {"eV": 17.05, "percent_over_r²SCAN": 0.0}}, "the_methods_agree_on_its_sign": true}, "energy_stored_in_the_relaxed_damage": {"r²SCAN": {"eV": 8.21}, "PBEsol": {"eV": 7.66, "percent_over_r²SCAN": -6.7}, "RPBE": {"eV": 7.49, "percent_over_r²SCAN": -8.8}, "HSE06": {"eV": 8.28, "percent_over_r²SCAN": 0.8}, "with_other_settings": {"r²SCAN on four k-points": {"eV": 8.21, "percent_over_r²SCAN": 0.0}}, "the_methods_agree_on_its_sign": true}, "spin": "In r²SCAN, a start from parallel moments on the atoms around the damage finds no lower state with spin."}, "projectiles_from_r²SCAN's_threshold_for_any_damage": {"about": "The least energy with which each could hand a free atom of this element 18.0 eV, in one head-on collision. These aren't a real ion's thresholds: it loses energy on its way in and pushes on several atoms at once, but in a compound can hand on more by way of another element's atom.", "ions_eV": {"H": 71.9, "He": 26.0, "B": 18.3, "F": 18.4, "Ar": 23.4, "As": 33.9, "Xe": 51.7}, "electron_keV": 104.0}, "structures": {"about": "Lengths are in Å, positions are Cartesian, and atoms are counted from 0.", "primitive_cell": {"symbols": ["Si", "Si", "Si", "Si", "N", "N", "N", "N", "O", "O"], "cell": [[4.4412, -2.7465, 0.0], [4.4412, 2.7465, 0.0], [0.0, 0.0, 4.8528]], "positions": [[1.5688, -0.8306, 0.0012], [7.3137, 0.8306, 2.4276], [7.3137, -0.8306, 0.0012], [1.5688, 0.8306, 2.4276], [1.9322, -0.6825, 1.6759], [6.9502, 0.6825, 4.1023], [6.9502, -0.6825, 1.6759], [1.9322, 0.6825, 4.1023], [4.4412, 1.5741, 4.5989], [4.4412, -1.5741, 2.1725]]}, "struck_atom_of_the_primitive_cell": 4, "supercell_in_primitive_vectors": [[2, 0, 2], [-2, -1, 1], [2, -2, -2]], "struck_atom_of_the_supercell": {"number": 4, "starts_at": [-6.95, -0.683, 6.529]}, "supercell_after_the_kick_of_18.8_eV": {"symbols": ["Si", "Si", "Si", "Si", "N", "N", "N", "N", "O", "O", "Si", "Si", "Si", "Si", "N", "N", "N", "N", "O", "O", "Si", "Si", "Si", "Si", "N", "N", "N", "N", "O", "O", "Si", "Si", "Si", "Si", "N", "N", "N", "N", "O", "O", "Si", "Si", "Si", "Si", "N", "N", "N", "N", "O", "O", "Si", "Si", "Si", "Si", "N", "N", "N", "N", "O", "O", "Si", "Si", "Si", "Si", "N", "N", "N", "N", "O", "O", "Si", "Si", "Si", "Si", "N", "N", "N", "N", "O", "O", "Si", "Si", "Si", "Si", "N", "N", "N", "N", "O", "O", "Si", "Si", "Si", "Si", "N", "N", "N", "N", "O", "O", "Si", "Si", "Si", "Si", "N", "N", "N", "N", "O", "O", "Si", "Si", "Si", "Si", "N", "N", "N", "N", "O", "O", "Si", "Si", "Si", "Si", "N", "N", "N", "N", "O", "O", "Si", "Si", "Si", "Si", "N", "N", "N", "N", "O", "O", "Si", "Si", "Si", "Si", "N", "N", "N", "N", "O", "O", "Si", "Si", "Si", "Si", "N", "N", "N", "N", "O", "O", "Si", "Si", "Si", "Si", "N", "N", "N", "N", "O", "O", "Si", "Si", "Si", "Si", "N", "N", "N", "N", "O", "O", "Si", "Si", "Si", "Si", "N", "N", "N", "N", "O", "O", "Si", "Si", "Si", "Si", "N", "N", "N", "N", "O", "O"], "cell": [[8.8825, -5.4931, 9.7056], [-13.3237, 2.7465, 4.8528], [0.0, -10.9861, -9.7056]], "positions": [[-7.2, -0.9, 5.02], [-1.56, 0.83, 7.27], [-1.59, -0.83, 4.85], [-7.53, 1.49, 7.55], [-8.94, 1.04, 6.75], [-1.91, 0.68, 8.95], [-1.96, -0.67, 6.52], [-6.97, 0.76, 8.98], [-4.4, 1.58, 9.45], [-4.49, -1.51, 6.96], [-7.31, -6.32, 0.0], [-1.59, -4.66, 2.43], [-1.54, -6.31, 0.0], [-7.31, -4.68, 2.41], [-6.93, -6.19, 1.67], [-1.94, -4.81, 4.1], [-1.93, -6.18, 1.67], [-6.97, -4.84, 4.09], [-4.44, -3.98, 4.56], [-4.43, -7.06, 2.17], [-2.87, -3.57, -0.02], [2.77, -1.95, 2.42], [2.92, -3.58, 0.05], [-2.88, -1.91, 2.41], [-2.52, -3.43, 1.66], [2.46, -2.07, 4.1], [2.42, -3.46, 1.68], [-2.53, -2.07, 4.09], [-0.02, -1.18, 4.61], [-0.03, -4.33, 2.19], [-2.89, -3.58, 4.84], [2.87, -1.93, 7.29], [2.84, -3.57, 4.85], [-2.93, -1.9, 7.27], [-2.55, -3.42, 6.53], [2.52, -2.07, 8.97], [2.5, -3.44, 6.54], [-2.54, -2.04, 8.94], [-0.01, -1.22, 9.44], [-0.02, -4.3, 7.04], [-2.89, -3.56, 9.7], [2.87, -1.94, 12.15], [2.87, -3.59, 9.73], [-2.86, -1.92, 12.13], [-2.5, -3.44, 11.38], [2.49, -2.09, 13.83], [2.53, -3.46, 11.42], [-2.5, -2.08, 13.81], [0.01, -1.16, 14.34], [0.03, -4.31, 11.98], [1.55, -0.85, 0.0], [7.42, 0.91, 2.43], [7.33, -0.84, 0.05], [1.54, 0.83, 2.44], [1.83, -0.7, 1.69], [6.98, 0.69, 4.1], [7.06, -0.64, 1.73], [1.9, 0.69, 4.12], [4.44, 1.58, 4.63], [4.49, -0.25, 2.67], [-2.85, -9.05, -4.85], [2.88, -7.42, -2.43], [2.87, -9.08, -4.85], [-2.8, -7.38, -2.42], [-2.48, -8.9, -3.18], [2.53, -7.58, -0.75], [2.5, -8.93, -3.17], [-2.46, -7.56, -0.75], [0.03, -6.62, -0.27], [0.0, -9.83, -2.7], [-2.83, -9.06, 0.0], [2.87, -7.43, 2.43], [2.87, -9.09, 0.0], [-2.86, -7.42, 2.43], [-2.49, -8.93, 1.68], [2.51, -7.56, 4.11], [2.53, -8.94, 1.68], [-2.51, -7.56, 4.11], [-0.01, -6.68, 4.6], [0.01, -9.82, 2.19], [-2.87, -9.08, 4.86], [2.87, -7.4, 7.29], [2.88, -9.07, 4.86], [-2.87, -7.41, 7.28], [-2.51, -8.92, 6.53], [2.51, -7.55, 8.97], [2.51, -8.91, 6.54], [-2.51, -7.55, 8.96], [0.0, -6.67, 9.43], [0.0, -9.85, 7.0], [1.58, -6.32, -4.85], [7.31, -4.68, -2.42], [7.32, -6.32, -4.86], [1.62, -4.66, -2.41], [1.94, -6.18, -3.18], [6.96, -4.86, -0.76], [6.96, -6.19, -3.18], [2.04, -4.83, -0.76], [4.52, -3.92, 0.01], [4.44, -7.09, -2.71], [1.61, -6.32, 0.0], [7.24, -4.61, 2.26], [7.32, -6.38, -0.03], [1.53, -4.7, 2.44], [1.92, -6.2, 1.68], [6.87, -4.76, 3.97], [6.95, -6.21, 1.64], [1.91, -4.82, 4.11], [4.41, -3.87, 4.58], [4.43, -7.06, 2.17], [1.56, -6.34, 4.87], [7.31, -4.65, 7.25], [7.27, -6.26, 4.78], [1.55, -4.66, 7.29], [1.91, -6.18, 6.54], [6.94, -4.8, 8.93], [6.92, -6.14, 6.47], [1.92, -4.81, 8.97], [4.43, -3.94, 9.44], [4.44, -7.06, 7.01], [1.56, -6.32, 9.72], [7.3, -4.66, 12.12], [7.31, -6.32, 9.68], [1.59, -4.7, 12.21], [1.91, -6.19, 11.41], [6.94, -4.81, 13.8], [6.95, -6.17, 11.36], [2.01, -4.88, 13.9], [4.46, -3.89, 14.32], [4.43, -7.06, 11.86], [5.98, -3.53, 4.8], [11.77, -1.93, 7.29], [11.75, -3.58, 4.85], [6.02, -1.92, 7.26], [6.39, -3.41, 6.47], [11.39, -2.07, 8.96], [11.4, -3.44, 6.53], [6.37, -2.07, 8.94], [8.89, -1.2, 9.44], [8.89, -4.33, 7.01], [1.55, -11.81, -4.84], [7.33, -10.15, -2.41], [7.37, -11.79, -4.82], [1.57, -10.17, -2.42], [1.93, -11.68, -3.17], [6.96, -10.31, -0.75], [6.98, -11.66, -3.16], [1.91, -10.32, -0.74], [4.43, -9.47, -0.28], [4.44, -12.56, -2.69], [1.56, -11.84, 0.01], [7.32, -10.16, 2.41], [7.32, -11.83, -0.01], [1.58, -10.17, 2.44], [1.92, -11.69, 1.69], [6.96, -10.29, 4.09], [6.95, -11.68, 1.67], [1.95, -10.32, 4.11], [4.45, -9.41, 4.6], [4.44, -12.55, 2.2], [1.58, -11.82, 4.87], [7.36, -10.13, 7.28], [7.34, -11.8, 4.84], [1.57, -10.15, 7.28], [1.99, -11.65, 6.53], [6.96, -10.29, 8.95], [7.03, -11.65, 6.53], [1.93, -10.3, 8.96], [4.44, -9.42, 9.42], [4.53, -12.46, 7.05], [5.99, -9.1, -0.01], [11.73, -7.39, 2.42], [11.75, -9.07, 0.0], [6.0, -7.42, 2.41], [6.35, -8.94, 1.67], [11.37, -7.55, 4.1], [11.39, -8.91, 1.68], [6.37, -7.55, 4.08], [8.85, -6.59, 4.57], [8.88, -9.8, 2.17], [6.03, -9.06, 4.84], [11.77, -7.41, 7.3], [11.76, -9.06, 4.85], [6.01, -7.39, 7.25], [6.41, -8.91, 6.51], [11.39, -7.58, 8.97], [11.43, -8.92, 6.53], [6.37, -7.55, 8.93], [8.87, -6.67, 9.39], [8.93, -9.77, 7.07], [6.0, -14.57, -0.01], [11.75, -12.92, 2.43], [11.75, -14.57, 0.01], [6.01, -12.9, 2.43], [6.35, -14.42, 1.67], [11.41, -13.05, 4.11], [11.36, -14.42, 1.68], [6.39, -13.04, 4.1], [8.9, -12.16, 4.57], [8.86, -15.27, 2.18]]}}, "run_times": ["r²SCAN relaxation of the crystal's own cell in VASP (10 atoms): 422 s on 16 vCPUs (Intel Xeon).", "r²SCAN relaxation in VASP (200 atoms): 617 s on 32 vCPUs (Intel Xeon).", "a leg of a r²SCAN trajectory in VASP, 11 runs (200 atoms): 1,267 to 3,750 s each on 32 vCPUs (AMD EPYC, Intel Xeon).", "r²SCAN relaxation after a trajectory, in VASP, 2 runs (200 atoms): 822 to 950 s each on 32 vCPUs (AMD EPYC, Intel Xeon).", "single points in VASP (r²SCAN, PBEsol, RPBE), 3 runs (200 atoms): 314 to 380 s each on 32 vCPUs (AMD EPYC, Intel Xeon).", "single point in VASP (r²SCAN), 4 runs (200 atoms): 598 to 951 s each on 32 vCPUs (AMD EPYC, Intel Xeon).", "single points in VASP (r²SCAN, HSE06), 3 runs (200 atoms): 1,415 to 1,670 s each on 32 vCPUs (AMD EPYC).", "r²SCAN single point in VASP, with Bader's charges by critic2 (200 atoms): 233 s on 32 vCPUs (AMD EPYC)."]}